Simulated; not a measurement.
{"formula": "CuGaTe1.25Se0.75", "space_group": "I-42d", "property": "random alloy", "of": {"alloy": "CuGa(Te1-xSex)2", "x": 0.375}, "method": {"name": "r²SCAN+rVV10 on a special quasirandom cell of 96 atoms, at 0 K and without the entropy of mixing; the gap is HSE06's without spin–orbit coupling, self-consistent on one k-point, plus what a dense mesh adds in the end members, and with degenerate band edges averaged", "program": "The DFT code, and icet 4.0 for the arrangement", "known_error": "In our tests on 14 alloys of tetrahedral semiconductors, the gap (with spin–orbit coupling, where that was calculated) was on average 0.2 eV narrower than the measured one (mostly at low temperature); outside the nitrides the bowing was on average 0.1 eV off, and usually too small; and six alloys' interaction parameters lay on average 0.03 eV from those fitted to phase diagrams, usually above."}, "notes": ["The distances are means over each shared site's 4 nearest atoms.", "The formation energy is relative to fcc Cu, α-Ga, trigonal Te and trigonal Se."], "values": {"band_gap_eV": 1.19, "band_gap_with_spin_orbit_eV": 1.07, "gap_type": "direct", "valence_top_at": "Γ", "conduction_bottom_at": "Γ", "bowing_at_this_x_eV": 0.9, "end_members_gaps_in_this_structure_eV": {"CuGaTe2": 1.39, "CuGaSe2": 1.41}, "mixing_energy_meV_per_atom": 17.5, "interaction_parameter_eV_per_shared_site": 0.149, "formation_energy_eV_per_atom": -0.393, "density_g_per_cm3": 5.89, "volume_Å3_per_atom": 24.82, "volume_above_vegards_law_percent": 0.1, "mean_nearest_neighbour_distances_Å": {"Cu–Te": 2.55, "Cu–Se": 2.42, "Ga–Te": 2.62, "Ga–Se": 2.46}}, "measured": ["Measured on undoped CuGaSe0.75Te1.25 (alloy, chalcopyrite, I-42d): band gap 1.44 eV."], "structure": {"cell": {"a": 5.846, "c": 11.619}, "sites": [["Cu", "4a", 0, 0, 0], ["Ga", "4b", 0, 0, 0.5], [{"Te": 0.625, "Se": 0.375}, "8d", 0.241, 0.25, 0.125]], "relaxed_in": "r²SCAN+rVV10", "starting_structure": "one between the relaxed CuGaTe2 and CuGaSe2, both begun in the structure of CuGaTe2, which is a calculated one from the Materials Project"}, "ground_state": {"method": "r²SCAN+rVV10", "program": "dft", "energy_above_hull_meV_per_atom": 17}, "notes_on_the_results": {"notes": ["The gap with spin–orbit coupling is HSE06's, less the 0.12 eV that the coupling takes from r²SCAN+rVV10's gap in this cell.", "The structure is the supercell's average, in CuGaTe2's symmetry, and the atoms lie up to 0.23 Å from its sites. A learned potential took the relaxation's first steps, and DFT finished it."]}, "run_times": {"this_property": ["r²SCAN+rVV10 single point, 4 runs (8 atoms): from 6 s (75 k-points) to 12 s (75 k-points, spin-polarised) on 4 vCPUs (AMD EPYC), summing to 37 s.", "r²SCAN+rVV10 relaxation (8 atoms, 5×5×5 k-mesh, 5 steps): 11 s on 4 vCPUs (AMD EPYC).", "r²SCAN+rVV10 single point with band energies, 2 runs (8 atoms, 147 k-points): 7 s (bands at 3 k-points) and 17 s (bands at 70 k-points) on 4 vCPUs (AMD EPYC).", "r²SCAN+rVV10+SOC single point with band energies, 2 runs (8 atoms, 75 k-points): 14 s (bands at 8 k-points) and 35 s (with a search for the band edges over many further k-points) on 16 vCPUs (Intel Xeon).", "The learned potential PET-MAD, first guess at the structure, which DFT may not use (8 atoms): 8 s on 4 vCPUs (AMD EPYC).", "r²SCAN+rVV10 single point, 5 runs (8 atoms): from 12 s (75 k-points, spin-polarised) to 18 s (245 k-points) on 4 vCPUs, summing to 71 s.", "r²SCAN+rVV10 relaxation (8 atoms, 5×5×5 k-mesh, 5 steps): 17 s on 4 vCPUs (Intel Xeon).", "r²SCAN+rVV10 relaxation (96 atoms, 2×2×2 k-mesh, 5 steps): 3.3 min on 16 vCPUs (Intel Xeon).", "r²SCAN+rVV10 single point with band energies, 4 runs (8 atoms): from 6 s (147 k-points, bands at 3 k-points) to 23 s (147 k-points, bands at 90 k-points) on 4 vCPUs, summing to 45 s.", "r²SCAN+rVV10 single point with band energies (96 atoms, 1 k-point, bands at 1 k-point): 18 s on 16 vCPUs (AMD EPYC).", "The learned potential PET-MAD, relaxations of the shaken end members, with the choice of their supercell (96 atoms): 61 s on 4 vCPUs (AMD EPYC).", "HSE06 single point with band energies, 4 runs (8 atoms, bands at 3 k-points): from 15 s (5×5×5 k-mesh) to 22 s (12 k-points) on 16 vCPUs, summing to 76 s.", "icet and the learned potential PET-MAD, search for a special quasirandom structure, and its relaxation to start DFT from (96 atoms): 48 s on 4 vCPUs (AMD EPYC).", "r²SCAN+rVV10+SOC single point with band energies, 2 runs (8 atoms, 12 k-points, bands at 3 k-points): 19 to 23 s each on 4 vCPUs.", "r²SCAN+rVV10+SOC single point with band energies (96 atoms, 1 k-point, bands at 1 k-point): 3.7 min on 16 vCPUs (Intel Xeon).", "HSE06 single point with unfolded bands (96 atoms, 1 k-point, bands at 1 k-point): 27 min on 32 vCPUs (Intel Xeon).", "Together these used 17 vCPU-hours.", "Of these, the runs added for a random alloy's supercell (methods run: r²SCAN+rVV10, a learned potential, HSE06, r²SCAN+rVV10+SOC) used 17 vCPU-hours.", "A calculation may also rest on runs that weren't added for it.", "Its runs, timed or not, include those on its pure end members."]}}